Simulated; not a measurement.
{"formula": "TiFe3", "space_group": "Cmcm", "property": "electric field gradients and quadrupole couplings", "method": {"name": "r²SCAN", "program": "dft", "known_error": "In our tests on 74 crystals, none a known magnet or with a U, 83 quadrupole couplings lay typically 10% from the measured ones, but small ones can be far off, and in four salts with nearly degenerate d orbitals Fe's Mössbauer splittings were mostly 1.6 to 3 times too large."}, "notes": ["The gradients are for atoms at rest. Vzz is the tensor's principal value of largest size. A coupling is the size of eQVzz/h, for the isotope's tabulated quadrupole moment Q (Stone, IAEA, INDC(NDS)-0833, 2021). A site's number counts its element's sites in the structure's order.", "The gradients are those of the magnetic state, whose order, uneven filling of the orbitals or slight distortion can give a site a gradient or an asymmetry that the structure's symmetry forbids. Where it makes a site's atoms differ, the largest is given. An NQR line leaves out the hyperfine field of that order, which would split it.", "The remaining notes are on the crystal's structure and ground state.", "r²SCAN puts the magnetic metals Cr, Fe and Co too low in energy beside many of their compounds, so one that has been made can seem unstable, most of all where that element is among its competing phases.", "r²SCAN can give a metal moments that are too large, or that the real one lacks, and can choose the wrong order."], "caution": "Some of these results are doubtful; see the notes after them.", "values": {"sites": {"Ti": {"Vzz_1e21_V_per_m2": -0.4, "asymmetry": 0.2, "Vzz_axis": "along c", "isotope": "49Ti", "quadrupole_coupling_size_MHz": 2.38, "highest_NQR_line_MHz": 0.508}, "Fe1": {"Vzz_1e21_V_per_m2": -0.72, "asymmetry": 0.65}, "Fe2": {"Vzz_1e21_V_per_m2": 2.1, "asymmetry": 0.71}}}, "structure": {"cell": {"a": 5.72, "b": 8.315, "c": 4.204}, "sites": [["Ti", "4c", 0, 0.1316, 0.25], ["Fe", "4c", 0, 0.6261, 0.25], ["Fe", "8g", 0.2445, 0.3795, 0.25]], "relaxed_in": "r²SCAN", "starting_structure": "a calculated one from the Alexandria database"}, "ground_state": {"method": "r²SCAN", "program": "dft", "energy_above_hull_meV_per_atom": 52, "magnetic_order": "ferrimagnetic"}, "notes_on_the_results": {"notes": ["At Fe1 and Fe2, a coarser mesh of k-points may change the gradient by up to a quarter, or by 0.04 × 10²¹ V/m² where it is small.", "The remaining notes are on the crystal's structure and ground state.", "Another structure of this formula, one from OQMD in space group Fm-3m, lies 5 meV per atom below the crystal."]}, "run_times": {"this_property": ["r²SCAN single point with electric field gradients, 2 runs (8 atoms, spin-polarised): 65 s (1,936 k-points) and 90 s (3,920 k-points) on 16 vCPUs (AMD EPYC)."]}}